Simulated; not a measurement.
{"formula": "Fe2Co", "space_group": "I4/mmm", "property": "optical response and colour of a metal", "method": {"name": "r²SCAN", "program": "dft", "known_error": "In our tests on 21 metals, its reflectance near 633 nm missed the measured one by 4 percentage points in the median, but by 19 to 28 in copper, TiN and AuAl₂, and in an earlier test by 38 in VN."}, "notes": ["The spectrum is that of independent particles, without local fields or spin–orbit coupling. The free electrons' damping isn't calculated, but taken as 0.1 eV. The transitions between bands are smeared by 0.1 eV, and their lifetimes, which would smooth peaks and dips, are left out.", "A reflectance is a flat surface's at normal incidence, and the colour is that of its mirror reflection in daylight. They and ε are means over polarisations. The film is free-standing and has that mean ε, and the sunlight is AM1.5G. The sphere is far smaller than the wavelength, and a value for a range is a mean over photon energy. The dip is the lowest clear local minimum from 390 to 750 nm, and its place is only rough.", "These are the figures of the magnetic order that is given, and can change much with that order. The plasma energy and colour can be far off if the moments are false.", "The lowest plasmon is taken as the first energy at which ε₁ rises through zero with an ε₂ under 2, or under 5 if that zero is sharp. The strongest peak of energy loss can lie far higher.", "The remaining notes are on the crystal's structure and ground state.", "r²SCAN can give a metal moments that are too large, or that the real one lacks, and can choose the wrong order."], "values": {"unscreened_plasma_energy_of_free_electrons_eV": 6.81, "least_unscreened_plasma_energy_over_polarisations_eV": 6.67, "polarisation_of_plasmon_and_onset": "none, as they are those of the mean ε", "lowest_plasmon_eV": 6.92, "interband_onset_eV": null, "reflectance_percent": {"450 nm": 50, "550 nm": 51, "633 nm": 53, "650 nm": 54}, "permittivity_at_633_nm": {"ε1": -1.8, "ε2": 17}, "dip_in_reflectance": {"wavelength_nm": 400, "reflectance_percent": 49}, "interband_ε2": {"0.5 eV": 18, "0.75 eV": 19, "1 eV": 21, "1.25 eV": 22, "1.5 eV": 19, "2 eV": 17, "3 eV": 16, "5 eV": 5.0}, "plasmonic_quality_−ε1/ε2_at_633_nm": 0.1, "colour_CIELAB": {"L*": 77, "a*": 1, "b*": 1, "C*": 2}, "sunlight_absorbed_by_an_opaque_piece_percent": 37, "daylight_through_a_10_nm_film_percent": 26, "width_of_hyperbolic_range_eV": 0.0, "absorption_of_a_small_sphere_in_water_um2_per_um3": {"400 to 700 nm": 15, "700 to 1350 nm": 5.9}, "mean_interband_ε2_from_800_to_2500_nm": 20}, "structure": {"cell": {"a": 2.833, "c": 8.612}, "sites": [["Fe", "4e", 0, 0, 0.3367], ["Co", "2a", 0, 0, 0]], "relaxed_in": "r²SCAN", "starting_structure": "a calculated one from the Alexandria database"}, "ground_state": {"method": "r²SCAN", "program": "dft", "energy_above_hull_meV_per_atom": 0, "magnetic_order": "ferromagnetic"}, "notes_on_the_results": {"notes": ["The free electrons' plasma energy is 6.81 eV (6.9 across c and 6.7 along c). The mean ε₁ first rises through zero at 2.25 eV, but with an ε₂ of 17 that is too damped to count as a plasmon. The lowest zero that is sharp, or has little loss, is the plasmon at 6.92 eV. By axis, the lowest plasmons are: 6.95 eV (a zero at 2.29 eV is too damped) across c and 6.87 eV (a zero at 2.19 eV is too damped) along c.", "Up to 8 eV, the mean ε₂ of the transitions between bands has local peaks of 21 at 3.6 eV and 6.7 at 7.6 eV. It is already over 1 at 0.3 eV, the lowest energy that is looked at, so no onset is given. A clear window, in which it stays under 1 just above the plasmon, is looked for only where the plasmon lies under 5 eV.", "The absorption of a small sphere of it in water has no strong, clear peak between 0.5 and 5 eV, but rises to 96 μm² per μm³ by 5 eV. The sphere's plasmon needs ε₁ near −3.5 and a small ε₂.", "From 3.31 eV to 3.49 eV, ε₁ is negative for one polarisation and positive for another, and that is the widest of several such stretches. But to count as hyperbolic it has to be larger in size than ε₂ in both, and no such range is 0.05 eV wide. Within that stretch it comes nearest at 3.40 eV, where ε is 0.89 + 19i across c and −0.95 + 19i along c."]}, "run_times": {"this_property": ["r²SCAN single point with independent-particle optics (3 atoms, 6,561 k-points, 28 empty bands, spin-polarised): 11 min on 4 vCPUs (AMD EPYC)."]}}